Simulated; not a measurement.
{"formula": "Np2O2IBr", "space_group": "P4mm", "property": "band gap", "method": {"name": "HSE06, without phonons or spin–orbit coupling", "program": "dft", "known_error": "We have no test on such magnets, and in our tests on four magnetic dioxides of actinides HSE06 missed the measured gap by 0.3 eV on average."}, "notes": ["The least direct gap is taken within one spin.", "Spin–orbit coupling, which is left out, splits a partly filled f shell, and may change this gap markedly.", "The remaining notes are on the crystal's structure and ground state.", "A partly filled 5f shell has several states in r²SCAN, and a calculation can end in one that is up to 0.1 eV per atom above the lowest, with another gap and another ranking of the magnetic orders.", "The ground state's moments on neptunium are the spins alone, without the orbital moments that spin–orbit coupling brings. The real moments on neptunium, and their order, may be quite different, or they may vanish.", "r²SCAN puts the filled 5f levels of neptunium too high and the empty ones too low, so the real gap may be much wider than r²SCAN's, as it was by 1.5 to 2 eV in our tests of three dioxides.", "r²SCAN+rVV10 can choose the wrong magnetic order, or give one to a crystal that really has none."], "caution": "The crystal's structure or ground state is in some doubt; see the notes after the results.", "structure": {"cell": {"a": 4.024, "c": 8.408}, "sites": [["Np", "1a", 0, 0, 0], ["Np", "1b", 0.5, 0.5, 0.2895], ["O", "2c", 0.5, 0, 0.1466], ["I", "1a", 0, 0, 0.5064], ["Br", "1b", 0.5, 0.5, 0.8245]], "relaxed_in": "r²SCAN+rVV10", "starting_structure": "a calculated one from the Open Quantum Materials Database"}, "values": {"band_gap_eV": 2.3, "gap_type": "indirect", "valence_top_at": "A", "conduction_bottom_at": "Γ", "least_direct_gap_eV": 2.72, "least_direct_gap_at": "Γ", "band_gap_with_spin_orbit_eV": null}, "ground_state": {"method": "r²SCAN+rVV10", "program": "dft", "energy_above_hull_meV_per_atom": 0, "band_gap_eV": 0.98, "band_gap_with_spin_orbit_eV": 0.92, "magnetic_order": "ferromagnetic", "kind_of_order_is_decided_in_this_method": false}, "notes_on_the_results": {"notes": ["Both edges belong to the majority spin.", "HSE06 with spin–orbit coupling isn't set up here for magnets. The change that the coupling makes in r²SCAN+rVV10 would leave a gap of 2.24 eV, but what it does to this partly filled shell there needn't hold in HSE06.", "The remaining notes are on the crystal's structure and ground state.", "A distortion to a lower symmetry strains the crystal by up to 0.2% and shifts atoms by up to 0.03 Å, which is averaged out in the structure that is given."]}, "run_times": {"this_property": ["HSE06 single point with band energies, 2 runs (6 atoms, 60 k-points, bands at 8 k-points, spin-polarised): 2.3 to 3.4 min each on 16 vCPUs (AMD EPYC).", "PBEsol+U single point, with its SCF unconverged (6 atoms, 18 k-points, spin-polarised): 40 s on 4 vCPUs (Intel Xeon).", "PBEsol+U single point, 2 runs (6 atoms, 18 k-points, spin-polarised): 7 to 68 s each on 4 vCPUs (Intel Xeon).", "PBEsol+U search for the lowest filling of the orbitals (6 atoms, 18 k-points, spin-polarised, light settings): 1.7 min on 4 vCPUs (Intel Xeon).", "Together these used 1.8 vCPU-hours."]}}